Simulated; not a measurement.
{"defect": "a vacancy of O", "place": "3.6 Å from the electrode's outer plane at interface 2, in the amorphous HfO₂", "stack": "amorphous HfO₂ between Ti₃AlC(001) electrodes", "series": ["A vacancy of O, in a stack of amorphous HfO₂ between Ti₃AlC(001) electrodes, by its depth"], "model": "The clean cell has 285 atoms and an area of 139 Å², with sides of 11.8 and 11.8 Å. It repeats the electrode and the oxide with no vacuum, so it's a shorted capacitor with two interfaces, whose outer planes of metal are 18.5 Å apart. The electrode is 5 atomic planes of cubic antiperovskite Ti₃AlC(001), ending in its planes of Ti and Al, as a stand-in for TiAlC. It has r²SCAN's lattice. The oxide has its exact formula, with no further oxygen for the electrode. So thin a glass lies partly in layers along the electrodes. The learned potential PET-MAD melted the oxide and cooled it over 19 ps to its bulk's density, with springs that kept the electrode whole and the layers from mixing. r²SCAN took the lowest of 3 such stacks, tried 14 local disturbances on it (none of the last round lowered it by over 0.06 eV), and relaxed its atoms and period. It is one model, and a real interface has many structures. A barrier comes from a straight line through the oxide's inner potentials, extended towards the metal, though in a glass they can bend. ", "method": "Plane-wave PAW DFT, with waves that fade out about a cutoff of 510 eV and end at 561, a shifted 2×2×1 k-mesh and 0.2 eV of Gaussian smearing, extrapolated to none. The meta-GGA r²SCAN and the screened hybrid HSE06 each relaxed all the atoms, and the meta-GGA LAK is a single point on r²SCAN's structures. Each functional's last run had a search for lower electronic states, and a free spin unless a note says otherwise. A hybrid gives the oxide the widest gap of these, and is the least suited to the metal. The learned potential PET-MAD relaxed 11 starts at this site. r²SCAN relaxed 3 of the resulting forms and the unrelaxed site, and then the lowest with its ions moved as for a higher and a lower charge. HSE06 began from r²SCAN's lowest, from any near rival of another charge, from the unrelaxed site, and with those moves if a level lay near the Fermi level. Before r²SCAN's lowest form was chosen, another learned potential relaxed 64 distortions of the best so far, and r²SCAN relaxed 2 of the new forms that it gave. The lattice is the clean stack's. Every formation energy includes r²SCAN's step to a 4×4×1 mesh, which is +0.00 eV. The oxide's band edges are its bulk's in the same functional, lined up by the potential at its inner atoms. A glass's lie in the tails of its bands. The cell is neutral, so any charge on the defect comes from the electrodes, whose Fermi level sets it. Every value is for this cell's 7.2 × 10¹³ defects per cm², with no correction to a lone defect. Inside the oxide that density favours smaller charges, lowers a positive defect's levels and raises a negative one's. No value has vibrations or temperature.", "known_errors": "Against 10 measured barriers for electrons, in stacks with stoichiometric interfaces, HSE06 was 1.34 eV off on average (42% of their size), mostly too low. That failed our check, as it did no better between like cases than predicting no change. Against 8 measured barriers for electrons, in stacks with oxidised interfaces, HSE06 was 0.80 eV off on average (25% of their size), mostly too low. That failed our check, as it did no better between like cases than predicting no change. A defect's shift of the barrier had the measured sign in 9 of 9 cases in HSE06, as a median over sites, though 7 of those medians were under 0.1 eV. No formation energy or size of a shift was checked. Where this model's barriers differ from a real gate's, a defect inside the oxide can take another charge there, and its energy differs by about its charge times that. In r²SCAN, doubling the cell's area (at one k-point) lowered the formation energies of charged defects inside the oxide by 0.07 to 0.21 eV in HfO₂ (four cases, averaging 3.5% of their mean size) and by 0.4 to 0.5 eV in SiO₂ (three, 23%). It moved two in amorphous Al₂O₃ by −0.1 and +0.7 eV, the second of which had rebuilt the small cell's glass, and two at an interface by up to 0.06 eV. A harder search, from other random starts, agreed within 0.02 eV in 22 of 23 sampled cases, and lowered one O vacancy in a glass by 1.4 eV (23%). Both used only PET-MAD. Further starts from another learned potential lowered 5 of 50 cases by over 0.1 eV, by a median of 0.4 eV (19%) and up to 4.8, and the method says whether this case had those. No search annealed, so a lower form can still be missed, above all in a glass.", "notes": ["In r²SCAN the oxide's inner atoms hold a little charge at the Fermi level, in the tails of the electrode's states or in states of their own.", "With a free spin HSE06 makes a false magnet of this electrode (0.10 μB on its average atom), which its values here include.", "In HSE06, LAK and r²SCAN the spins of far atoms differ from the clean stack's, which adds noise to that energy.", "1 of HSE06's relaxations gave no result."], "conventions": "A formation energy exchanges atoms with O₂ molecules. Edges and peaks count from the Fermi level, and the near atoms' places from the defect, with z rising through the oxide from interface 1 to 2. The barrier runs from the Fermi level to the oxide's conduction edge, and HSE06's is for its own relaxed stack. The bands' shift fades towards a far electrode because the two are shorted. The barrier's shift follows that of the bands back to the nearer interface, and a positive one raises the electrode's effective work function. A peak is one in the density of Kohn–Sham states on the oxide's atoms near the defect, between −5 and +2.8 eV, and isn't a charge transition level. An orbital of both spins that lay wholly on those atoms would count as two states. The energy of moving this site's O atom elsewhere is the vacancy's formation energy plus that of the O in its new place, in a separate cell with r²SCAN's structure, so the two don't interact. A negative scavenging energy means that the electrode's interior would take it. An O that is added at the interface often takes another's site and pushes that one along it or into the oxide, so its energy depends on this model's structure.", "the_site_in_the_clean_stack_in_r²SCAN": [{"atom": "O162", "bonds_angstrom": ["Hf 1.97", "Hf 2.20", "Hf 2.24"], "bader_charge": -1.34}], "formation_energy_eV": {"HSE06": 6.58, "LAK": 6.88, "r²SCAN": 6.89}, "scavenging_energies_eV": {"between the electrode's inner atoms": {"HSE06": 2.36, "LAK": 2.82, "r²SCAN": 2.53}, "in a vacancy of C that the electrode already has": {"HSE06": 1.0, "LAK": 1.42, "r²SCAN": 1.03}}, "moving_its_O_to_the_nearer_interface_eV": {"HSE06": 1.29, "LAK": 1.43, "r²SCAN": 1.41}, "electron_barrier_of_the_clean_interface_eV": {"HSE06": 0.91, "LAK": 0.63, "r²SCAN": 0.61}, "shift_of_that_barrier_eV": {"HSE06": -0.14, "LAK": -0.06, "r²SCAN": -0.05}, "agreement_of_the_functionals": {"formation_energy": "the same sign in all, with a spread of 0.31 eV, or 5% of its mean size", "shift_of_the_barrier": "the same sign in all, with a spread of 0.09 eV, or 108% of its mean size"}, "relaxed_structure": {"HSE06": {"bonds_angstrom": {"Hf120": {"O277": 1.95, "O253": 2.03, "O124": 2.08, "O178": 2.12, "Hf268": 3.43}, "Hf143": {"O180": 2.01, "O205": 2.04, "O151": 2.11, "O160": 2.16, "O178": 2.19, "O235": 2.66}, "Hf268": {"O134": 1.93, "O233": 2.08, "O180": 2.08, "O132": 2.12, "O234": 2.35, "Hf120": 3.43}}, "distances_across_the_vacancy_angstrom": {"Hf120–Hf143": {"now": 3.29, "clean": 3.28}, "Hf120–Hf268": {"now": 3.43, "clean": 3.73}, "Hf143–Hf268": {"now": 3.25, "clean": 3.98}}, "new_bonds_between_host_atoms_angstrom": {"Hf143–O235": 2.66, "O180–Hf268": 2.08}, "broken_bonds_angstrom": {"Ti2–O180": 2.88, "O97–Hf268": 3.38, "O266–Hf268": 3.52}, "largest_move_of_a_host_atom_angstrom": {"within 5 Å": 0.87, "beyond": 0.67}, "near_atoms_angstrom": {"Hf268": [1.13, -0.72, 0.81], "O180": [0.21, 0.88, 1.77], "Hf120": [-0.97, -0.12, -1.84], "Hf143": [-0.15, 2.23, 0.32], "O132": [2.02, -0.96, -1.1], "O134": [0.25, -2.33, 1.41], "O178": [-0.89, 1.99, -1.73], "O160": [1.87, 2.05, -0.42], "O144": [-2.83, 0.08, 1.45], "O277": [0.35, -0.15, -3.27], "O233": [1.64, -0.82, 2.82], "O253": [-1.21, -2.04, -2.46], "Hf200": [3.23, 0.69, -1.12], "O234": [3.4, -0.13, 0.9], "O157": [-2.21, -2.78, 0.22], "Al3": [0.38, 0.33, 3.64], "O151": [-2.1, 3.01, 0.54], "O124": [-2.94, 0.27, -2.39], "O205": [0.76, 3.56, 1.57], "O235": [0.67, 4.3, -1.13]}}, "r²SCAN": {"bonds_angstrom": {"Hf120": {"O277": 1.95, "O253": 2.03, "O124": 2.08, "O178": 2.13}, "Hf143": {"O180": 2.03, "O205": 2.03, "O151": 2.12, "O160": 2.15, "O178": 2.19, "O235": 2.78}, "Hf268": {"O134": 1.95, "O180": 2.06, "O132": 2.12, "O233": 2.15, "O234": 2.28}}, "distances_across_the_vacancy_angstrom": {"Hf120–Hf143": {"now": 3.26, "clean": 3.28}, "Hf120–Hf268": {"now": 3.47, "clean": 3.7}, "Hf143–Hf268": {"now": 3.29, "clean": 3.97}}, "new_bonds_between_host_atoms_angstrom": {"O180–Hf268": 2.06}, "broken_bonds_angstrom": {"Ti2–O180": 2.86, "O97–Hf268": 3.29, "O266–Hf268": 3.33}, "largest_move_of_a_host_atom_angstrom": {"within 5 Å": 0.91, "beyond": 0.23}}}, "other_minima_without_the_electronic_search": {"HSE06": [{"eV_higher": 0.08}, {"eV_higher": 0.14, "spin_in_the_oxide_muB": 0.8}]}, "electrons": {"HSE06": {"oxide_edges_nearest_the_defect_in_the_clean_stack_eV": {"valence": -4.61, "conduction": 0.94}, "those_edges_as_the_layer_of_defects_shifts_them_eV": {"valence": -4.69, "conduction": 0.86}, "peaks_that_it_adds_in_that_gap": [{"eV": -1.82, "state": "filled", "states_on_the_near_atoms": 1.6, "mostly_on": ["Hf120", "Hf268", "Hf143"]}, {"eV": 0.71, "state": "empty", "states_on_the_near_atoms": 2.2, "mostly_on": ["Hf120", "Hf143", "Hf268"]}], "bader_electrons_gained_by_the_electrode": 0.09, "bader_charges": {"Hf120": 1.89, "Hf143": 2.56, "Hf268": 2.43}, "their_changes_from_the_clean_stack": {"Hf120": -0.8, "Hf143": -0.15, "Hf268": -0.33}, "spin_on_the_near_atoms_muB": 0.01, "shift_of_the_oxide's_bands_eV_by_distance_from_that_interface": {"5 Å": -0.08, "8 Å": -0.08, "10 Å": -0.07, "12 Å": -0.05, "15 Å": -0.02}}, "LAK": {"oxide_edges_nearest_the_defect_in_the_clean_stack_eV": {"valence": -3.92, "conduction": 0.66}, "those_edges_as_the_layer_of_defects_shifts_them_eV": {"valence": -3.96, "conduction": 0.62}, "peaks_that_it_adds_in_that_gap": [{"eV": -1.53, "state": "filled", "states_on_the_near_atoms": 1.7, "mostly_on": ["Hf120", "Hf268", "Hf143"]}, {"eV": 0.48, "state": "empty", "states_on_the_near_atoms": 2.2, "mostly_on": ["Hf120", "Hf143", "Hf268"]}], "bader_electrons_gained_by_the_electrode": -0.02, "bader_charges": {"Hf120": 1.86, "Hf143": 2.54, "Hf268": 2.44}, "their_changes_from_the_clean_stack": {"Hf120": -0.82, "Hf143": -0.17, "Hf268": -0.32}, "spin_on_the_near_atoms_muB": 0.05, "shift_of_the_oxide's_bands_eV_by_distance_from_that_interface": {"5 Å": -0.04, "8 Å": -0.03, "10 Å": -0.02, "12 Å": -0.01, "15 Å": 0.0}}, "r²SCAN": {"oxide_edges_nearest_the_defect_in_the_clean_stack_eV": {"valence": -3.8, "conduction": 0.64}, "those_edges_as_the_layer_of_defects_shifts_them_eV": {"valence": -3.84, "conduction": 0.6}, "peaks_that_it_adds_in_that_gap": [{"eV": -1.4, "state": "filled", "states_on_the_near_atoms": 1.6, "mostly_on": ["Hf120", "Hf268", "Hf143"]}, {"eV": 0.44, "state": "empty", "states_on_the_near_atoms": 2.3, "mostly_on": ["Hf120", "Hf143", "Hf268"]}], "bader_electrons_gained_by_the_electrode": 0.0, "bader_charges": {"Hf120": 1.88, "Hf143": 2.47, "Hf268": 2.38}, "their_changes_from_the_clean_stack": {"Hf120": -0.75, "Hf143": -0.19, "Hf268": -0.34}, "spin_on_the_near_atoms_muB": 0.04, "shift_of_the_oxide's_bands_eV_by_distance_from_that_interface": {"5 Å": -0.03, "8 Å": -0.03, "10 Å": -0.02, "12 Å": -0.01, "15 Å": 0.0}}}, "run_times": ["search of the defect's forms with the learned potential PET-MAD, 5 runs (284 to 286 atoms): 180 to 437 s each on 16 vCPUs (AMD EPYC, Intel Xeon).", "relaxation with r²SCAN (285 atoms): 162 s on 16 vCPUs (AMD EPYC).", "single point with r²SCAN, 8 runs (284 to 286 atoms): 2,310 to 6,707 s each on 32 vCPUs (AMD EPYC, AMD EPYC 9755, Intel Xeon).", "relaxation with r²SCAN, 21 runs (284 to 286 atoms): 930 to 4,073 s each on 32 vCPUs (AMD EPYC, AMD EPYC 9755, Intel Xeon).", "relaxation with r²SCAN, 3 runs (284 atoms): 76 to 92 s each on one H100.", "relaxations with a learned potential, and not DFT, 5 runs (284 to 286 atoms): 6 to 14 s each on one shared H100.", "single point with r²SCAN, 5 runs (284 to 286 atoms): 103 to 259 s each on one H200.", "run in the DFT code that needed a larger machine, 2 runs (284 atoms): 4,599 to 5,515 s each on 60 vCPUs (Intel Xeon).", "single point with r²SCAN (284 atoms): 130 s on one H100.", "single point with HSE06, 8 runs (284 to 286 atoms): 103 to 978 s each on one H200.", "relaxation with HSE06, 2 runs (285 atoms): 213 to 276 s each on one H200.", "relaxation with HSE06, 3 runs (284 atoms): 5,737 to 7,698 s each on 60 vCPUs (AMD EPYC, Intel Xeon).", "relaxation with HSE06, 5 runs (284 to 285 atoms): 233 to 431 s each on one H100.", "single point with HSE06, 3 runs (284 atoms): 640 to 671 s each on one H100.", "single point with LAK, 7 runs (284 to 286 atoms): 2,694 to 8,702 s each on 32 vCPUs (AMD EPYC, AMD EPYC 9755, Intel Xeon).", "survey of an interstitial's places with the learned potential PET-MAD, 2 runs (286 atoms): 98 to 174 s each on 16 vCPUs (Intel Xeon).", "single point with PBEsol, 5 runs (284 to 286 atoms): 705 to 1,430 s each on 32 vCPUs (AMD EPYC, Intel Xeon)."]}